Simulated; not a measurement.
{"formula": "Ti6TaRu5", "space_group": "Immm", "property": "relaxed structure and formation energy", "method": {"name": "r²SCAN", "program": "dft", "known_error": "On alloys and other crystals with few anions or none in our tests, it missed measured formation enthalpies by 0.05 eV per atom and volumes by 1.5% on average. Its competing phases and elements may have used any of our builds. Put on one zero, their energies agreed within 0.13 meV per atom in nine of ten, but about one magnetic run in fifty ended in another state."}, "notes": ["A learned potential took the relaxation's first steps, and DFT finished it. No distortion of lower symmetry was looked for, except any that an order of spins or orbitals brings, so the crystal may be unstable against one.", "The values with spin–orbit coupling rest on a further run, with no atom moved. All the others leave it out.", "The hull is built from a list of measured and predicted phases of these elements, in the same method. Most of those were relaxed by a learned potential and then loosely by DFT, which in a few left the potential's cell as it was.", "In our tests the cohesive energies of 22 transition metals missed by 0.4 eV per atom on average, and a compound carries its elements' errors in proportion.", "The states at the Fermi level are averaged over about 0.1 eV.", "A label such as Ti1 counts that element's sites, in the structure's order.", "The formation energy is relative to ω-Ti (lower in r²SCAN than its usual form), bcc Ta and hcp Ru.", "Our list of phases has no other structure of this formula, so none was compared."], "structure": {"cell": {"a": 4.382, "b": 6.19, "c": 13.121}, "sites": [["Ti", "4g", 0, 0.257, 0], ["Ti", "8l", 0, 0.2472, 0.3304], ["Ta", "2b", 0, 0.5, 0.5], ["Ru", "2c", 0.5, 0.5, 0], ["Ru", "4i", 0, 0, 0.1669], ["Ru", "4j", 0.5, 0, 0.3328]], "relaxed_in": "r²SCAN", "before_relaxation": {"source": "a guess, made by putting other elements into a known structure and scaling its cell", "space_group": "Immm", "cell": {"a": 4.401, "b": 6.215, "c": 13.184}, "sites": [["Ti", "4g", 0, 0.2505, 0], ["Ti", "8l", 0, 0.2493, 0.3328], ["Ta", "2b", 0, 0.5, 0.5], ["Ru", "2c", 0.5, 0.5, 0], ["Ru", "4i", 0, 0, 0.1653], ["Ru", "4j", 0.5, 0, 0.3331]]}}, "values": {"formation_energy_eV_per_atom": -0.634, "energy_above_hull_meV_per_atom": 73, "cohesive_energy_eV_per_atom": 6.26, "band_gap_eV": 0.0, "states_at_fermi_level_per_eV_per_atom": 0.67, "unenhanced_sommerfeld_coefficient_mJ_per_K2_per_mol_of_atoms": 1.57, "density_g_per_cm3": 9.08, "volume_Å3_per_atom": 14.83, "magnetic_order": "none", "formation_energy_with_spin_orbit_eV_per_atom": -0.635, "band_gap_with_spin_orbit_eV": 0.0, "states_at_fermi_level_with_spin_orbit_per_eV_per_atom": 0.66, "dimensions_of_bonding": 3, "is_polar": false, "nearest_neighbours_Å": {"Ti–Ru": 2.64, "Ti–Ta": 2.71}, "neighbours": {"Ti1": "6 Ru (4 at 2.66 and 2 at 2.71 Å), 2 Ta at 2.71 Å and 6 Ti (1 at 3.01, 4 at 3.12 and 1 at 3.18 Å)", "Ti2": "7 Ru at 2.64 to 2.70 Å, 1 Ta at 2.72 Å and 6 Ti at 3.04 to 3.13 Å", "Ta": "8 Ti (4 at 2.71 and 4 at 2.72 Å) and 6 Ru at 3.10 Å", "Ru1": "8 Ti (4 at 2.66 and 4 at 2.70 Å), 2 Ta at 3.10 Å and 4 Ru at 3.10 Å", "Ru2": "8 Ti (2 at 2.64, 4 at 2.69 and 2 at 2.71 Å), 4 Ru (2 at 3.09 and 2 at 3.10 Å) and 2 Ta at 3.10 Å", "Ru3": "8 Ti (2 at 2.65, 2 at 2.66 and 4 at 2.67 Å) and 6 Ru (2 at 3.09 and 4 at 3.10 Å)"}, "lowest_mixture_of_other_formulas": [{"formula": "TiRu", "space_group": "Pm-3m", "share_of_atoms": 0.5, "formation_energy_eV_per_atom": -0.839, "structure_is_from": "the Materials Project"}, {"formula": "Ti3Ru2", "space_group": "I4/mmm", "share_of_atoms": 0.417, "formation_energy_eV_per_atom": -0.688, "structure_is_from": "our own calculations"}, {"formula": "Ta", "space_group": "P-42_1m", "share_of_atoms": 0.083, "formation_energy_eV_per_atom": -0.01, "lies_below_the_elements_reference": true, "structure_is_from": "the Materials Project"}], "energy_above_that_mixture_meV_per_atom": 73}, "notes_on_the_results": {"notes": ["No lower state came from starting with parallel or opposed spins."]}, "run_times": {"relaxation_and_ground_state": ["The learned potential PET-MAD, first guess at the structure, which DFT may not use (12 atoms): 12 s on 4 vCPUs (Intel Xeon).", "r²SCAN single point, 9 runs (12 atoms): from 20 s (200 k-points, light settings) to 52 s (480 k-points) on 4 vCPUs (Intel Xeon), summing to 4.9 min.", "r²SCAN single point, 4 runs (24 atoms, spin-polarised, light settings): from 31 s (100 k-points) to 69 s (120 k-points) on 16 vCPUs (Intel Xeon), summing to 3.0 min.", "r²SCAN relaxation (12 atoms, 192 k-points, 6 steps): 16 s on 16 vCPUs (Intel Xeon).", "r²SCAN single point with band energies (12 atoms, 243 k-points, bands at 220 k-points): 16 s on 16 vCPUs (Intel Xeon).", "r²SCAN single point with density of states (12 atoms, 135 k-points, 1,080-point k-mesh for the density of states): 19 s on 16 vCPUs (Intel Xeon).", "r²SCAN+SOC single point with density of states (12 atoms, 135 k-points, 1,080-point k-mesh for the density of states): 46 s on 16 vCPUs (Intel Xeon).", "Together these used 94 vCPU-minutes."]}}